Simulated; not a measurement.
{"formula": "V2RhIr9", "space_group": "P4/mmm", "property": "Bader charges", "method": {"name": "r²SCAN, with Bader's analysis of the density", "program": "our DFT code", "known_error": "In our tests on over 100 crystals, our DFT code's and VASP's mean charges of an element differed by 0.01 e in the median, and by about 0.3 e at most, in perchlorates, where our DFT code's match a calculation with all the electrons."}, "notes": ["Sites are numbered by element in the order of the structure's list, and are given only where an element's atoms differ by 0.05 e or more.", "A Bader charge is not an oxidation state: in a salt it's usually smaller, and in an alloy it also counts how the atoms share the space.", "Our own script averages the atoms' charges, and gives any maximum of the density on a bond between two like atoms of a non-metal or metalloid to those atoms.", "Electrons between the atoms, as in an electride, count as an atom's unless the density has a maximum there.", "The values leave out spin–orbit coupling."], "values": {"mean_charges_e": {"V": 1.41, "Rh": 0.14, "Ir": -0.33}, "charges_of_unlike_sites_e": {"Ir1": -0.12, "Ir2": -0.45, "Ir3": -0.42, "Ir4": -0.27}, "mean_basin_volumes_Å3": {"V": 8.4, "Rh": 12.8, "Ir": 15.3}}, "structure": {"cell": {"a": 3.818, "c": 11.455}, "sites": [["V", "2g", 0, 0, 0.3316], ["Rh", "1a", 0, 0, 0], ["Ir", "1c", 0.5, 0.5, 0], ["Ir", "2e", 0, 0.5, 0.5], ["Ir", "2h", 0.5, 0.5, 0.3349], ["Ir", "4i", 0, 0.5, 0.1705]], "relaxed_in": "r²SCAN", "starting_structure": "a calculated one from the Alexandria database"}, "ground_state": {"method": "r²SCAN", "program": "our DFT code", "energy_above_hull_meV_per_atom": 25, "magnetic_order": "none"}, "run_times": {"this_property": ["Our DFT code, r²SCAN single point with Bader charges (12 atoms, 486 k-points): 67 s on 4 vCPUs (Intel Xeon)."]}}